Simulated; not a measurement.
{"formula": "Cs5AgO2Te", "space_group": "P4/mmm", "property": "relaxed structure and formation energy", "method": {"name": "r²SCAN+rVV10", "program": "dft"}, "notes": ["A learned potential took the relaxation's first steps, and DFT finished it. No distortion of lower symmetry was looked for, except any that an order of spins or orbitals brings, so the crystal may be unstable against one.", "The values with spin–orbit coupling rest on a further run, with no atom moved. All the others leave it out.", "The hull is built from a list of measured and predicted phases of these elements, in the same method. Most of those were relaxed by a learned potential and then loosely by DFT, which in a few left the potential's cell as it was.", "In our tests the cohesive energies of 22 transition metals missed by 0.4 eV per atom on average, and a compound carries its elements' errors in proportion.", "A label such as Cs1 counts that element's sites, in the structure's order.", "The formation energy is relative to bcc Cs, fcc Ag, O₂ molecules and trigonal Te.", "Our list of phases has no other structure of this formula, so none was compared.", "r²SCAN+rVV10 puts Cu's and Ag's filled d levels too high, so such a compound's gap is typically 0.6 to 1.1 eV too narrow, and can close."], "values": {"formation_energy_eV_per_atom": -1.155, "energy_above_hull_meV_per_atom": 24, "cohesive_energy_eV_per_atom": 2.85, "band_gap_eV": 1.27, "gap_is_direct": false, "least_direct_gap_eV": 1.29, "density_g_per_cm3": 4.52, "volume_Å3_per_atom": 38.05, "magnetic_order": "none", "formation_energy_with_spin_orbit_eV_per_atom": -1.155, "band_gap_with_spin_orbit_eV": 1.25, "least_direct_gap_with_spin_orbit_eV": 1.27, "dimensions_of_bonding": 3, "is_polar": false, "nearest_neighbours_Å": {"Ag–O": 2.01, "Cs–O": 2.91, "Cs–Te": 3.94}, "neighbours": {"Cs1": "2 O at 2.91 Å (180° apart), 8 Cs at 3.94 Å and 4 Te at 4.17 Å [CsO₂Te₄ octahedron]", "Cs2": "2 O at 2.97 Å (168° apart), 2 Ag at 3.75 Å, 2 Cs at 3.94 Å and 2 Te at 3.94 Å", "Ag": "2 O at 2.01 Å (180° apart)", "O": "1 Ag at 2.01 Å and 5 Cs (1 at 2.91 and 4 at 2.97 Å) [OAgCs₅ octahedron, angles 84 to 96°]", "Te": "12 Cs (8 at 3.94 and 4 at 4.17 Å) [TeCs₁₂ cuboctahedron]"}, "lowest_mixture_of_other_formulas": [{"formula": "Cs6OTe2", "space_group": "Fm-3m", "share_of_atoms": 0.476, "formation_energy_eV_per_atom": -1.304, "structure_is_by_analogy": true}, {"formula": "Cs3AgO2", "space_group": "P2_1/c", "share_of_atoms": 0.413, "formation_energy_eV_per_atom": -1.097, "structure_is_by_analogy": true}, {"formula": "Cs6TeO6", "space_group": "R-3", "share_of_atoms": 0.069, "formation_energy_eV_per_atom": -1.534, "structure_is_by_analogy": true}, {"formula": "Ag", "share_of_atoms": 0.042}], "energy_above_that_mixture_meV_per_atom": 24}, "structure": {"cell": {"a": 5.904, "c": 9.826}, "sites": [["Cs", "1a", 0, 0, 0], ["Cs", "4i", 0, 0.5, 0.2654], ["Ag", "1b", 0, 0, 0.5], ["O", "2g", 0, 0, 0.2958], ["Te", "1c", 0.5, 0.5, 0]], "relaxed_in": "r²SCAN+rVV10", "before_relaxation": {"source": "a calculated one from the Alexandria database", "space_group": "P4/mmm", "cell": {"a": 6.053, "c": 10.023}, "sites": [["Cs", "1a", 0, 0, 0], ["Cs", "4i", 0, 0.5, 0.2639], ["Ag", "1b", 0, 0, 0.5], ["O", "2g", 0, 0, 0.2957], ["Te", "1c", 0.5, 0.5, 0]]}}, "notes_on_the_results": {"notes": ["The relaxed crystal is itself among the listed phases, one from Alexandria.", "No moments survive from a start with parallel spins.", "The band gap is indirect, from Z to Γ. The least direct gap lies at Γ."], "on_the_method": {"known_error": "On compounds with a large volume per atom in our tests, it missed measured formation enthalpies by 0.06 eV per atom and volumes by 1.7% on average. Its competing phases and elements may have used any of our builds. Put on one zero, their energies agreed within 0.13 meV per atom in nine of ten, but about one magnetic run in fifty ended in another state."}}, "run_times": {"relaxation_and_ground_state": ["The learned potential PET-MAD, first guess at the structure, which DFT may not use (9 atoms): 11 s on 4 vCPUs (Intel Xeon).", "r²SCAN+rVV10 single point, 2 runs (9 atoms): 10 s (16 k-points) and 13 s (36 k-points, spin-polarised) on 4 vCPUs (Intel Xeon).", "r²SCAN+rVV10 relaxation (9 atoms, 36 k-points, 5 steps): 12 s on 4 vCPUs (AMD EPYC).", "r²SCAN+rVV10 relaxation (9 atoms, 128 k-points, 2 steps): 14 s on 16 vCPUs (Intel Xeon).", "r²SCAN+rVV10 single point with band energies, 2 runs (9 atoms, 36 k-points): 9 s (bands at 20 k-points) and 13 s (bands at 42 k-points) on 4 vCPUs (AMD EPYC).", "r²SCAN+rVV10+SOC single point with band energies (9 atoms, 16 k-points, bands at 11 k-points): 5 s on 16 vCPUs (AMD EPYC).", "Together these used 9.6 vCPU-minutes."]}}